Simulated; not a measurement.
{"formula": "Ir4PdB4", "space_group": "P-1", "property": "electric field gradients and quadrupole couplings", "method": {"name": "r²SCAN", "program": "our DFT code", "known_error": "These runs use's own PAW data, which differ from the ground state's."}, "notes": ["The gradients are for atoms at rest. Vzz is the tensor's principal value of largest size. A coupling is the size of eQVzz/h, for the isotope's tabulated quadrupole moment Q (Stone, IAEA, INDC(NDS)-0833, 2021). A site's number counts its element's sites in the structure's order.", "Spin–orbit coupling is left out, which can move the gradients at and beside Ir. In our tests it moved some heavy elements' by next to nothing, and Bi's in Bi₂Se₃ by over half."], "caution": "Some of these results are doubtful; see the notes after them.", "structure": {"cell": {"a": 3.971, "b": 5.599, "c": 5.637, "alpha": 94.36, "beta": 104.84, "gamma": 106.41}, "sites": [["Ir", "2i", 0.1619, 0.4481, 0.8244], ["Ir", "2i", 0.4596, 0.2426, 0.499], ["Pd", "1a", 0, 0, 0], ["B", "2i", 0.0591, 0.8872, 0.4033], ["B", "2i", 0.2831, 0.4054, 0.1973]], "relaxed_in": "r²SCAN", "starting_structure": "a calculated one from the Alexandria database"}, "values": {"sites": {"Ir1": {"Vzz_1e21_V_per_m2": 17.9, "asymmetry": 0.9, "Vzz_axis": "at 44° to its shortest bond (to B)", "isotope": "191Ir", "quadrupole_coupling_size_MHz": 353, "highest_NQR_line_MHz": 199}, "Ir2": {"Vzz_1e21_V_per_m2": 18.6, "asymmetry": 0.46, "Vzz_axis": "at 29° to its shortest bond (to B)", "isotope": "191Ir", "quadrupole_coupling_size_MHz": 366, "highest_NQR_line_MHz": 189}, "Pd": {"Vzz_1e21_V_per_m2": 3.95, "asymmetry": 0.71, "isotope": "105Pd", "quadrupole_coupling_size_MHz": 63.1, "highest_NQR_line_MHz": 17.5}, "B1": {"Vzz_1e21_V_per_m2": 1.21, "asymmetry": 0.91, "isotope": "11B", "quadrupole_coupling_size_MHz": 1.19, "highest_NQR_line_MHz": 0.67}, "B2": {"Vzz_1e21_V_per_m2": -0.69, "asymmetry": 0.99, "isotope": "11B", "quadrupole_coupling_size_MHz": 0.681, "highest_NQR_line_MHz": 0.392}}}, "ground_state": {"method": "r²SCAN", "program": "our DFT code", "energy_above_hull_meV_per_atom": 31, "magnetic_order": "none"}, "notes_on_the_results": {"notes": ["By Löwdin's projections in our DFT code, Ir1's d orbitals hold 7.83 electrons, and dxy + dx²−y² − (dxz + dyz)/2 − dz² is −0.19, with z along the axis of Vzz; Ir2's d orbitals hold 7.78 electrons, and dxy + dx²−y² − (dxz + dyz)/2 − dz² is −0.08, with z along the axis of Vzz. These counts move charge from anions to cations, so they compare only between sites with like neighbours, and to about 0.03 electron. A positive imbalance makes Vzz more positive, but uneven p orbitals, which aren't counted, often outweigh it.", "The gradient at Pd is what is left of large parts that cancel. In our repeats of gradients over 0.3 × 10²¹ V/m² that passed our other checks, our DFT code's and VASP's sizes differed by over a quarter at 3 of 36 sites of Pd.", "The gradient at Ir1 and Ir2 is less sure than the known error says.", "At Pd, B1 and B2, a coarser mesh of k-points may change the gradient by up to a quarter, or by 0.04 × 10²¹ V/m² where it is small.", "Where the asymmetry is near 1, Vzz's sign and axis say little."]}, "run_times": {"this_property": ["Our DFT code, r²SCAN single point with electric field gradients (9 atoms, 3,696 k-points): 50 s on 16 vCPUs (Intel Xeon).", "Our DFT code, r²SCAN single point with electric field gradients on a coarser k-mesh as a check (9 atoms, 1,728 k-points): 39 s on 16 vCPUs (Intel Xeon).", "Our DFT code, r²SCAN single point (9 atoms, 832 k-points): 22 s on 16 vCPUs (AMD EPYC).", "Together these used 30 vCPU-minutes."]}}